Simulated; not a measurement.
{"formula": "EuCrO4", "space_group": "I4_1/amd", "property": "lattice thermal conductivity", "of": {"temperature_K": 600}, "method": {"name": "the phonons' Boltzmann equation with three-phonon, four-phonon and isotope scattering but none by electrons or spins, and wave-like tunnelling between branches, on forces from r²SCAN", "program": "The DFT code, phono3py 4.13 and FourPhonon 1.3, with our own scripts for the force constants", "known_error": "In our test on six metals, against the lattice's part in published calculations that have the electrons' scattering, three came within 15% and three were about 2 to 4 times too high, and four carbides and nitrides that we checked for their high values were 4 to 9 times too high."}, "notes": ["The conductivity is a mean over directions, for the perfect lattice as it is at 0 K, whether or not that survives to this temperature.", "The force constants were fitted to the forces in 76 randomly displaced supercells, without the long-range forces of Born charges, which need a gap.", "The forces are those of the ferromagnetic state that was calculated, at 0 K. Heat that the spins carry is left out, and so is their scattering of phonons. That scattering would lower the lattice's part, above all where the spins are disordered.", "In r²SCAN the crystal has no gap, or one of under 0.1 eV. Heat that electrons carry, which is most of a good metal's, is left out, and so is their scattering of phonons. In our test, InAs, InSb and black phosphorus, whose calculated gaps are under 0.1 eV, came within 13% of their measured conductivities. Cu, TiC and θ-TaN came within 15% of the lattice's part in published calculations that have that scattering, but W was 4 times as high. Al was about 2 to 3.5 times as high as published even without it. TiN, HfN, TaC and NbC, which were checked for their high values, were 4 to 9 times as high as published lattice parts.", "The strongest bonds set the cubic forces' share, which says little of a loosely held atom.", "The carriers' medians are weighted by the heat that each mode carries, and that of the free path needn't be the product of the other two. These medians follow whichever modes still carry the heat, so more scattering can raise them.", "Branches are counted from the lowest at each wavevector.", "The phonons' mesh has 686 wavevectors, and a listed mode's share of the heat is that of all its equivalent wavevectors together. The modes nearest Γ also stand for the longer waves that the mesh misses, so their shares, and those of the lowest frequencies, depend on the mesh.", "Tunnelling between branches is in the conductivity, and is left out of the shares of the heat and of the medians.", "The heat capacity and the diffusivity too are the vibrations' alone.", "The supercells' electrons are smeared by 0.2 eV, which weakens any anomaly that comes from the Fermi surface.", "Wavevectors q are in the reciprocal axes of the conventional cell.", "The remaining notes are on the crystal's structure and ground state.", "r²SCAN can make the volume of a compound of divalent Eu 5% too small. It also binds trivalent Eu too weakly, by about 0.6 eV for each Eu atom beyond its usual error, in our test against measurement.", "r²SCAN can give a metal moments that are too large, or that the real one lacks, and can choose the wrong order."], "caution": "Some of these results are doubtful; see the notes after them.", "structure": {"origin_choice": 2, "cell": {"a": 7.328, "c": 6.371}, "sites": [["Eu", "4a", 0, 0.75, 0.125], ["Cr", "4b", 0, 0.25, 0.375], ["O", "16h", 0, 0.071, 0.2138]], "relaxed_in": "r²SCAN", "starting_structure": "a measured one from the Crystallography Open Database"}, "values": {"conductivity_W_per_m_K": 3.0, "conductivity_by_axis_W_per_m_K": {"a": 2.8, "b": 2.8, "c": 3.5}, "isotopically_pure_conductivity_W_per_m_K": 3.0, "conductivity_in_100_nm_grains_W_per_m_K": 2.4, "conductivity_by_axis_within_one_100_nm_grain_W_per_m_K": {"a": 2.2, "b": 2.2, "c": 2.7}, "frequency_below_which_heat_is_carried_in_100_nm_grains_cm-1": {"50%": 55, "90%": 139}, "percent_of_heat_by_the_lowest_three_branches_in_100_nm_grains": 83, "lattice_thermal_diffusivity_mm2_per_s": 1.1, "isochoric_heat_capacity_MJ_per_m3_K": 2.66, "heat_carriers": {"median_free_path_nm": 19, "median_speed_km_per_s": 2.9, "median_lifetime_ps": 6.4, "percent_of_heat_capacity_that_carries_half_the_heat": 0.96}, "frequency_below_which_heat_is_carried_cm-1": {"50%": 51, "90%": 108}, "percent_of_heat_by_frequency_cm-1": {"0 to 50": 46, "50 to 100": 43, "100 to 150": 4, "150 to 200": 1, "200 to 250": 0, "250 to 300": 0, "300 to 350": 1, "over 350": 5}, "percent_of_heat_by_branch": {"1": 37, "2": 31, "3": 19, "4": 3, "5": 1, "6": 1, "7 to 36": 9}, "modes_that_carry_the_most_heat": [{"branch": 3, "at": "q = (1/7, 0, 1/7)", "equivalent_wavevectors": 8, "frequency_cm-1": 55, "speed_km_per_s": 5.4, "lifetime_ps": 9.2, "percent_of_heat": 4.4}, {"branch": 1, "at": "q = (1/7, 0, 1/7)", "equivalent_wavevectors": 8, "frequency_cm-1": 21, "speed_km_per_s": 2.5, "lifetime_ps": 34, "percent_of_heat": 3.6}, {"branch": 2, "at": "q = (1/7, 0, 0)", "equivalent_wavevectors": 4, "frequency_cm-1": 17, "speed_km_per_s": 2.6, "lifetime_ps": 59, "percent_of_heat": 3.5}, {"branch": 3, "at": "q = (1/7, 0, 0)", "equivalent_wavevectors": 4, "frequency_cm-1": 37, "speed_km_per_s": 5.4, "lifetime_ps": 11, "percent_of_heat": 2.7}, {"branch": 2, "at": "q = (2/7, 1/7, 0)", "equivalent_wavevectors": 8, "frequency_cm-1": 38, "speed_km_per_s": 4.7, "lifetime_ps": 9.3, "percent_of_heat": 2.6}, {"branch": 3, "at": "q = (1/7, 1/7, 1/7)", "equivalent_wavevectors": 8, "frequency_cm-1": 59, "speed_km_per_s": 5.0, "lifetime_ps": 7.1, "percent_of_heat": 2.5}, {"branch": 2, "at": "q = (1/7, 0, 1/7)", "equivalent_wavevectors": 8, "frequency_cm-1": 35, "speed_km_per_s": 3.6, "lifetime_ps": 12, "percent_of_heat": 2.5}, {"branch": 3, "at": "q = (0, 0, 1/7)", "equivalent_wavevectors": 2, "frequency_cm-1": 48, "speed_km_per_s": 6.2, "lifetime_ps": 12, "percent_of_heat": 2.4}], "heat_capacity_weighted_anharmonic_linewidth_percent_of_frequency": 5.9, "cubic_forces_at_classical_thermal_displacements_percent_of_harmonic": 22, "four_phonon_percent_of_heat_carrying_phonons_scattering": 14, "tunnelling_percent_of_conductivity": 10}, "ground_state": {"method": "r²SCAN", "program": "dft", "energy_above_hull_meV_per_atom": 0, "magnetic_order": "ferromagnetic"}, "notes_on_the_results": {"notes": ["The conductivity would be 21% higher without four-phonon scattering, and 1% higher in the relaxation-time approximation.", "Our own correction for the longest sound waves, which phono3py's mesh samples poorly, gives 11% of the conductivity.", "The grains' walls are taken to scatter every phonon. The conductivity in grains includes 0.29 W/(m K) of tunnelling, which was calculated again with the walls' scattering added to the modes' widths. The values by axis within one grain include tunnelling.", "Tunnelling isn't calculated again for the mean values without four-phonon scattering and with one isotope of each element, but is held at 0.29 W/(m K).", "By the fitted force constants, the lowest optical mode at Γ is 71 cm⁻¹, moving the atoms mostly perpendicular to c, with 100% of its kinetic energy on O; and the lowest mode of the waves that double the cell, at the zone-boundary point q = (0, 0, 1), is 36 cm⁻¹, moving the atoms mostly perpendicular to c, with 63% of its kinetic energy on Eu, 20% on O and 17% on Cr. Under 40 cm⁻¹ the fit can be off by tens of cm⁻¹, and can hide a weak instability. A mode can be low because its atoms are heavy, so these shares needn't show which atom is held most loosely.", "At 600 K its phonons are strongly damped. Heat then also shifts their frequencies, which is left out, and can change the value by a third or more.", "A separate calculation of its harmonic spectrum, by frozen waves, found no imaginary mode at its own wavevectors.", "The remaining notes are on the crystal's structure and ground state.", "Its Eu has a moment of about 6 μB, which marks it as trivalent, or nearly so. The real trivalent ion has no moment in its ground state, since its orbital moment, which is left out here, cancels its spin. r²SCAN also puts its one empty majority-spin 4f level at or just above the Fermi level, which closes any real gap or makes it far too narrow.", "The Cr ions lie on a symmetry axis and, by a rough count from the net moment, may have their d level partly filled, and no run started from a Jahn–Teller distortion that alternates from ion to ion. So r²SCAN could have missed a gap that needs such a distortion, or an order of the orbitals or charges.", "r²SCAN puts europium's filled 4f states too high, which often closes a gap, and then makes its magnetic order unreliable. In that functional the crystal's electrons nearly fill whole bands, so the real one may well be a semiconductor."]}, "run_times": {"this_property": ["Drawing of randomly displaced supercells: 1 s on 4 vCPUs (AMD EPYC).", "r²SCAN single point, 80 runs (spin-polarised): from 37 s (36 atoms, 32 k-points) to 3.9 min (60 atoms, 72 k-points) on 16 vCPUs, summing to 96 min.", "phono3py and FourPhonon, phonon Boltzmann transport with three-phonon scattering and randomly sampled four-phonon processes, after a fit of force constants to given forces (12 atoms, 686 three-phonon q-points): 2.9 min on 16 vCPUs (AMD EPYC).", "Together these used 26 vCPU-hours."]}}